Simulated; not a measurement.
{"material": "amorphous Al₀.₆Ga₀.₄O₀.₉₁N₀.₃₉ on GaN", "family": "amorphous insulators on GaN and silicon carbide", "design": {"channel": "GaN", "host": "Al", "guest": "Ga", "share": 0.4, "nitrogen": 0.3}, "what": "one periodic stack of amorphous Al₀.₆Ga₀.₄O₀.₉₁N₀.₃₉ and GaN(0001), with two interfaces", "formula": "Al36Ga144H18N146O60", "method": "Quenched from the melt with the learned potential PET-MAD, and partly relaxed in r²SCAN with the channel's inner planes held. The barriers use this stack's line-up, HSE06 edges for the channel, and dielectric-dependent PBE0 edges for the vibrating glass. The channel is two mirrored halves, whose backs are capped with hydrogen and face each other across a gap.", "check_against_measurements": {"summary": "Barriers for holes were compared with 18 photoemission values from three groups, mostly of simple oxides on GaN. A change of insulator within one group's values was 0.63 eV off, against 1.03 eV for predicting no change, but among the metal oxides alone it was hardly better than predicting no change. Barriers for electrons failed the same check (1.6 eV off, no better than no change), and oxynitrides, the interface's own dipole and the other properties are unchecked.", "properties": {"barrier for holes": {"bar": "missed, with an error in a change of 0.63 eV, where 0.5 was allowed and predicting no change gives 1.03", "least_change_taken_as_resolved": "0.65 eV"}}, "failed": {"barrier for electrons": "an error in a change of 1.63 eV, against a bar of 0.50 and 1.60 for predicting no change"}}, "known_limit": "Against 12 measured cases on GaN and SiC, ten of this method's conduction edges were within about 0.8 eV, as often high as low. MgO's was about 3 eV too low, and that of an oxide of Al and Ti 1.5 eV too high. So a change in the barrier for electrons between insulators was no better than predicting none.", "caveats": ["By our own rule, a cell is partly crystallised if its cations' strongest Bragg peak is over half a perfect crystal's. Glassy ones have 0.15 to 0.4 of it, and some lie between.", "The hybrid's gaps of these glasses can miss those of real films by about 2 eV either way. Silica's is 9.9 eV against a measured 8.9 (Afanas'ev and Stesmans, 2000), and MgO's barriers on GaN are 2.3 eV for holes and 0.1 for electrons, against a measured 1.2 and 2.8 (Supardan and colleagues, 2019)."], "against_photoemission": "This very pair wasn't compared. In the check's Al₂O₃ on GaN, the insulator's conduction edge over the channel's valence edge is 0.13 eV above the median of 3 series of measurements (whose values span 0.8 eV), and the barrier for holes is within 0.1 eV of the median of 2 series of measurements (whose values span 0.8 eV). In the check's Al₀.₆₄Ti₀.₃₆O₁.₆₈ on GaN, the insulator's conduction edge over the channel's valence edge is 1.55 eV above one group's measured value, and the barrier for holes is 0.66 eV above one group's measured value. Nitrogen moves the valence edge, and this design may miss by another amount.", "quench_ps": 13.8, "partly_crystallised": false, "strongest_bragg_peak_of_the_cations": 0.374, "barriers_ev": {"electrons": 1.732, "holes": -0.531}, "r2scan_gap_at_one_k_point_ev": 0.805, "largest_force_left_ev_angstrom": 0.17, "structure_from_learned_potential": {"lattice_angstrom": [[9.567, 5.524, 0.0], [-9.567, 5.524, 0.0], [0.0, 0.0, 48.307]], "sites_fractional": [["Ga", 0.013, 0.4957, 0.5802], ["Ga", 0.1728, 0.8273, 0.5799], ["Ga", 0.0083, 0.9977, 0.5802], ["Ga", 0.1752, 0.3342, 0.5821], ["Ga", 0.3431, 0.663, 0.5799], ["Ga", 0.3412, 0.1646, 0.5795], ["Ga", 0.5112, 0.4999, 0.5805], ["Ga", 0.6758, 0.8289, 0.5797], ["Ga", 0.5079, 0.9949, 0.5825], ["Ga", 0.6786, 0.3359, 0.5806], ["Ga", 0.8446, 0.6645, 0.5803], ["Ga", 0.8414, 0.1632, 0.5789], ["N", 0.1762, 0.6641, 0.5666], ["N", 0.3417, 0.9969, 0.5679], ["N", 0.1746, 0.1675, 0.5677], ["N", 0.3401, 0.4957, 0.567], ["N", 0.5095, 0.8322, 0.5681], ["N", 0.5092, 0.3302, 0.5679], ["N", 0.6784, 0.6656, 0.5664], ["N", 0.8407, 0.9973, 0.5668], ["N", 0.6726, 0.1646, 0.5684], ["N", 0.8445, 0.4983, 0.5671], ["N", 0.0086, 0.8323, 0.5669], ["N", 0.0079, 0.3279, 0.5672], ["Ga", 0.1676, 0.6664, 0.5267], ["Ga", 0.3344, 0.9994, 0.5272], ["Ga", 0.1674, 0.1674, 0.5271], ["Ga", 0.3338, 0.4991, 0.527], ["Ga", 0.501, 0.8334, 0.5272], ["Ga", 0.5013, 0.3333, 0.5271], ["Ga", 0.668, 0.6664, 0.5266], ["Ga", 0.8342, 0.9993, 0.5266], ["Ga", 0.6667, 0.1662, 0.5273], ["Ga", 0.8346, 0.5001, 0.5269], ["Ga", 0.0006, 0.833, 0.5267], ["Ga", 0.0015, 0.333, 0.5268], ["N", 0.0, 0.5, 0.5138], ["N", 0.1667, 0.8333, 0.5138], ["N", 0.0, 0.0, 0.5138], ["N", 0.1667, 0.3333, 0.5138], ["N", 0.3333, 0.6667, 0.5138], ["N", 0.3333, 0.1667, 0.5138], ["N", 0.5, 0.5, 0.5138], ["N", 0.6667, 0.8333, 0.5138], ["N", 0.5, 0.0, 0.5138], ["N", 0.6667, 0.3333, 0.5138], ["N", 0.8333, 0.6667, 0.5138], ["N", 0.8333, 0.1667, 0.5138], ["Ga", 0.0, 0.5, 0.4733], ["Ga", 0.1667, 0.8333, 0.4733], ["Ga", 0.0, 0.0, 0.4733], ["Ga", 0.1667, 0.3333, 0.4733], ["Ga", 0.3333, 0.6667, 0.4733], ["Ga", 0.3333, 0.1667, 0.4733], ["Ga", 0.5, 0.5, 0.4733], ["Ga", 0.6667, 0.8333, 0.4733], ["Ga", 0.5, 0.0, 0.4733], ["Ga", 0.6667, 0.3333, 0.4733], ["Ga", 0.8333, 0.6667, 0.4733], ["Ga", 0.8333, 0.1667, 0.4733], ["N", 0.1667, 0.6667, 0.46], ["N", 0.3333, 1.0, 0.46], ["N", 0.1667, 0.1667, 0.46], ["N", 0.3333, 0.5, 0.46], ["N", 0.5, 0.8333, 0.46], ["N", 0.5, 0.3333, 0.46], ["N", 0.6667, 0.6667, 0.46], ["N", 0.8333, 1.0, 0.46], ["N", 0.6667, 0.1667, 0.46], ["N", 0.8333, 0.5, 0.46], ["N", 0.0, 0.8333, 0.46], ["N", 1.0, 0.3333, 0.46], ["Ga", 0.1667, 0.6667, 0.4195], ["Ga", 0.3333, 1.0, 0.4195], ["Ga", 0.1667, 0.1667, 0.4195], ["Ga", 0.3333, 0.5, 0.4195], ["Ga", 0.5, 0.8333, 0.4195], ["Ga", 0.5, 0.3333, 0.4195], ["Ga", 0.6667, 0.6667, 0.4195], ["Ga", 0.8333, 1.0, 0.4195], ["Ga", 0.6667, 0.1667, 0.4195], ["Ga", 0.8333, 0.5, 0.4195], ["Ga", 0.0, 0.8333, 0.4195], ["Ga", 1.0, 0.3333, 0.4195], ["N", 0.0, 0.5, 0.4063], ["N", 0.1667, 0.8333, 0.4063], ["N", 0.0, 0.0, 0.4063], ["N", 0.1667, 0.3333, 0.4063], ["N", 0.3333, 0.6667, 0.4063], ["N", 0.3333, 0.1667, 0.4063], ["N", 0.5, 0.5, 0.4063], ["N", 0.6667, 0.8333, 0.4063], ["N", 0.5, 0.0, 0.4063], ["N", 0.6667, 0.3333, 0.4063], ["N", 0.8333, 0.6667, 0.4063], ["N", 0.8333, 0.1667, 0.4063], ["Ga", 0.0, 0.5, 0.3658], ["Ga", 0.1667, 0.8333, 0.3658], ["Ga", 0.0, 0.0, 0.3658], ["Ga", 0.1667, 0.3333, 0.3658], ["Ga", 0.3333, 0.6667, 0.3658], ["Ga", 0.3333, 0.1667, 0.3658], ["Ga", 0.5, 0.5, 0.3658], ["Ga", 0.6667, 0.8333, 0.3658], ["Ga", 0.5, 0.0, 0.3658], ["Ga", 0.6667, 0.3333, 0.3658], ["Ga", 0.8333, 0.6667, 0.3658], ["Ga", 0.8333, 0.1667, 0.3658], ["N", 0.1667, 0.6667, 0.3525], ["N", 0.3333, 1.0, 0.3525], ["N", 0.1667, 0.1667, 0.3525], ["N", 0.3333, 0.5, 0.3525], ["N", 0.5, 0.8333, 0.3525], ["N", 0.5, 0.3333, 0.3525], ["N", 0.6667, 0.6667, 0.3525], ["N", 0.8333, 1.0, 0.3525], ["N", 0.6667, 0.1667, 0.3525], ["N", 0.8333, 0.5, 0.3525], ["N", 0.0, 0.8333, 0.3525], ["N", 1.0, 0.3333, 0.3525], ["H", 0.3333, 1.0, 0.3314], ["H", 0.1667, 0.1667, 0.3314], ["H", 0.3333, 0.5, 0.3314], ["H", 0.5, 0.8333, 0.3314], ["H", 0.6667, 0.6667, 0.3314], ["H", 0.6667, 0.1667, 0.3314], ["H", 0.8333, 0.5, 0.3314], ["H", 0.0, 0.8333, 0.3314], ["H", 1.0, 0.3333, 0.3314], ["Ga", 0.0056, 0.5026, 0.999], ["Ga", 0.1661, 0.829, 0.0008], ["Ga", 0.9977, 0.9949, 0.9991], ["Ga", 0.1607, 0.3311, 0.0016], ["Ga", 0.3352, 0.6709, 0.0019], ["Ga", 0.3281, 0.1619, 0.9997], ["Ga", 0.4924, 0.4984, 0.9985], ["Ga", 0.6685, 0.8395, 0.0017], ["Ga", 0.5011, 0.0002, 0.9984], ["Ga", 0.6672, 0.333, 0.0062], ["Ga", 0.8303, 0.6671, 0.9984], ["Ga", 0.8351, 0.1693, 0.0006], ["N", 0.1661, 0.6652, 0.0142], ["N", 0.3347, 0.0004, 0.0126], ["N", 0.1639, 0.1641, 0.0134], ["N", 0.3291, 0.4985, 0.0137], ["N", 0.5017, 0.8369, 0.0142], ["N", 0.4977, 0.3329, 0.0115], ["N", 0.6597, 0.6646, 0.0125], ["N", 0.838, 0.0048, 0.014], ["N", 0.6683, 0.1679, 0.0142], ["N", 0.8357, 0.5013, 0.0119], ["N", 0.9979, 0.829, 0.0136], ["N", 0.9976, 0.3351, 0.0138], ["Ga", 0.1666, 0.6666, 0.0542], ["Ga", 0.3339, 0.9999, 0.0533], ["Ga", 0.1655, 0.1656, 0.0537], ["Ga", 0.3329, 0.5, 0.0539], ["Ga", 0.5005, 0.8342, 0.0541], ["Ga", 0.498, 0.3334, 0.054], ["Ga", 0.6657, 0.6663, 0.0532], ["Ga", 0.8349, 0.0009, 0.0541], ["Ga", 0.6668, 0.165, 0.0546], ["Ga", 0.8359, 0.5024, 0.0538], ["Ga", 0.9998, 0.833, 0.0536], ["Ga", 0.9996, 0.3337, 0.054], ["N", 0.0, 0.5, 0.067], ["N", 0.1667, 0.8333, 0.067], ["N", 0.0, 0.0, 0.067], ["N", 0.1667, 0.3333, 0.067], ["N", 0.3333, 0.6667, 0.067], ["N", 0.3333, 0.1667, 0.067], ["N", 0.5, 0.5, 0.067], ["N", 0.6667, 0.8333, 0.067], ["N", 0.5, 0.0, 0.067], ["N", 0.6667, 0.3333, 0.067], ["N", 0.8333, 0.6667, 0.067], ["N", 0.8333, 0.1667, 0.067], ["Ga", 0.0, 0.5, 0.1075], ["Ga", 0.1667, 0.8333, 0.1075], ["Ga", 0.0, 0.0, 0.1075], ["Ga", 0.1667, 0.3333, 0.1075], ["Ga", 0.3333, 0.6667, 0.1075], ["Ga", 0.3333, 0.1667, 0.1075], ["Ga", 0.5, 0.5, 0.1075], ["Ga", 0.6667, 0.8333, 0.1075], ["Ga", 0.5, 0.0, 0.1075], ["Ga", 0.6667, 0.3333, 0.1075], ["Ga", 0.8333, 0.6667, 0.1075], ["Ga", 0.8333, 0.1667, 0.1075], ["N", 0.1667, 0.6667, 0.1208], ["N", 0.3333, 1.0, 0.1208], ["N", 0.1667, 0.1667, 0.1208], ["N", 0.3333, 0.5, 0.1208], ["N", 0.5, 0.8333, 0.1208], ["N", 0.5, 0.3333, 0.1208], ["N", 0.6667, 0.6667, 0.1208], ["N", 0.8333, 1.0, 0.1208], ["N", 0.6667, 0.1667, 0.1208], ["N", 0.8333, 0.5, 0.1208], ["N", 0.0, 0.8333, 0.1208], ["N", 1.0, 0.3333, 0.1208], ["Ga", 0.1667, 0.6667, 0.1613], ["Ga", 0.3333, 1.0, 0.1613], ["Ga", 0.1667, 0.1667, 0.1613], ["Ga", 0.3333, 0.5, 0.1613], ["Ga", 0.5, 0.8333, 0.1613], ["Ga", 0.5, 0.3333, 0.1613], ["Ga", 0.6667, 0.6667, 0.1613], ["Ga", 0.8333, 1.0, 0.1613], ["Ga", 0.6667, 0.1667, 0.1613], ["Ga", 0.8333, 0.5, 0.1613], ["Ga", 0.0, 0.8333, 0.1613], ["Ga", 1.0, 0.3333, 0.1613], ["N", 0.0, 0.5, 0.1745], ["N", 0.1667, 0.8333, 0.1745], ["N", 0.0, 0.0, 0.1745], ["N", 0.1667, 0.3333, 0.1745], ["N", 0.3333, 0.6667, 0.1745], ["N", 0.3333, 0.1667, 0.1745], ["N", 0.5, 0.5, 0.1745], ["N", 0.6667, 0.8333, 0.1745], ["N", 0.5, 0.0, 0.1745], ["N", 0.6667, 0.3333, 0.1745], ["N", 0.8333, 0.6667, 0.1745], ["N", 0.8333, 0.1667, 0.1745], ["Ga", 0.0, 0.5, 0.2151], ["Ga", 0.1667, 0.8333, 0.2151], ["Ga", 0.0, 0.0, 0.2151], ["Ga", 0.1667, 0.3333, 0.2151], ["Ga", 0.3333, 0.6667, 0.2151], ["Ga", 0.3333, 0.1667, 0.2151], ["Ga", 0.5, 0.5, 0.2151], ["Ga", 0.6667, 0.8333, 0.2151], ["Ga", 0.5, 0.0, 0.2151], ["Ga", 0.6667, 0.3333, 0.2151], ["Ga", 0.8333, 0.6667, 0.2151], ["Ga", 0.8333, 0.1667, 0.2151], ["N", 0.1667, 0.6667, 0.2283], ["N", 0.3333, 1.0, 0.2283], ["N", 0.1667, 0.1667, 0.2283], ["N", 0.3333, 0.5, 0.2283], ["N", 0.5, 0.8333, 0.2283], ["N", 0.5, 0.3333, 0.2283], ["N", 0.6667, 0.6667, 0.2283], ["N", 0.8333, 1.0, 0.2283], ["N", 0.6667, 0.1667, 0.2283], ["N", 0.8333, 0.5, 0.2283], ["N", 0.0, 0.8333, 0.2283], ["N", 1.0, 0.3333, 0.2283], ["H", 0.3333, 1.0, 0.2494], ["H", 0.1667, 0.1667, 0.2494], ["H", 0.3333, 0.5, 0.2494], ["H", 0.5, 0.8333, 0.2494], ["H", 0.6667, 0.6667, 0.2494], ["H", 0.6667, 0.1667, 0.2494], ["H", 0.8333, 0.5, 0.2494], ["H", 0.0, 0.8333, 0.2494], ["H", 1.0, 0.3333, 0.2494], ["O", 0.9343, 0.1647, 0.8263], ["O", 0.2945, 0.485, 0.8673], ["Ga", 0.9889, 0.9117, 0.8906], ["Ga", 0.5686, 0.4896, 0.6835], ["O", 0.3609, 0.0927, 0.7578], ["Al", 0.8793, 0.5085, 0.6328], ["O", 0.2483, 0.2971, 0.9126], ["Al", 0.6899, 0.6656, 0.6312], ["O", 0.2258, 0.2723, 0.8256], ["O", 0.291, 0.305, 0.7164], ["Al", 0.5713, 0.52, 0.8007], ["O", 0.2583, 0.0262, 0.7095], ["Al", 0.1786, 0.6468, 0.8086], ["Ga", 0.3701, 0.5008, 0.6333], ["O", 0.9785, 0.2897, 0.7693], ["N", 0.5305, 0.5213, 0.6182], ["O", 0.4198, 0.4624, 0.9613], ["Al", 0.2715, 0.4391, 0.7281], ["O", 0.4458, 0.3351, 0.7938], ["O", 0.1765, 0.8191, 0.9628], ["O", 0.7227, 0.5027, 0.8074], ["N", 0.0321, 0.8444, 0.7556], ["O", 0.7937, 0.6521, 0.9618], ["N", 0.0296, 0.0436, 0.7205], ["Al", 0.1898, 0.4171, 0.8983], ["Ga", 0.645, 0.8152, 0.8992], ["Al", 0.2771, 0.2997, 0.9482], ["Al", 0.5246, 0.1107, 0.7468], ["Al", 0.7097, 0.4434, 0.7266], ["Al", 0.5625, 0.0401, 0.8965], ["O", 0.3403, 0.6512, 0.6183], ["Ga", 0.8541, 0.3452, 0.8907], ["Ga", 0.5137, 0.9572, 0.6641], ["Ga", 0.1901, 0.666, 0.6351], ["N", 0.186, 0.6671, 0.7682], ["Ga", 0.5935, 0.2705, 0.8698], ["N", 0.1347, 0.1304, 0.7711], ["Al", 0.9646, 0.3027, 0.806], ["Al", 0.569, 0.6395, 0.739], ["Ga", 0.0583, 0.1161, 0.8364], ["N", 0.5126, 0.0141, 0.623], ["N", 0.0003, 0.34, 0.9075], ["N", 0.7828, 0.4078, 0.863], ["N", 0.4016, 0.6314, 0.7243], ["N", 0.6667, 0.1421, 0.6717], ["Ga", 0.6934, 0.9517, 0.7443], ["Ga", 0.2598, 0.1558, 0.891], ["O", 0.338, 0.7363, 0.8297], ["O", 0.4841, 0.546, 0.8299], ["N", 0.0139, 0.8402, 0.6746], ["Al", 0.8525, 0.5015, 0.831], ["Ga", 0.7954, 0.7999, 0.9462], ["N", 0.1893, 0.3337, 0.6236], ["Al", 0.1759, 0.1626, 0.6322], ["Ga", 0.0144, 0.8334, 0.634], ["Al", 0.4398, 0.1704, 0.7905], ["N", 0.7092, 0.6782, 0.669], ["O", 0.8437, 0.1863, 0.9611], ["O", 0.2675, 0.5497, 0.9231], ["O", 0.6618, 0.224, 0.9033], ["Al", 0.8474, 0.9953, 0.6323], ["O", 0.7089, 0.8884, 0.9645], ["Al", 0.7622, 0.4, 0.7814], ["Al", 0.1767, 0.8621, 0.6921], ["O", 0.0822, 0.0917, 0.8727], ["Al", 0.8608, 0.6487, 0.6776], ["O", 0.2661, 0.4345, 0.7649], ["O", 0.1304, 0.6917, 0.9121], ["N", 0.8544, 0.5123, 0.7513], ["O", 0.6729, 0.9879, 0.9128], ["Ga", 0.3721, 0.3787, 0.8499], ["Al", 0.1205, 0.4667, 0.765], ["Ga", 0.3344, 0.9917, 0.6316], ["O", 0.8294, 0.1383, 0.6185], ["O", 0.3274, 0.9166, 0.6687], ["N", 0.7044, 0.804, 0.7222], ["O", 0.7128, 0.8329, 0.6183], ["N", 0.5154, 0.9388, 0.745], ["N", 0.167, 0.9767, 0.9092], ["Al", 0.2273, 0.8513, 0.8966], ["O", 0.5508, 0.0295, 0.963], ["Al", 0.0601, 0.8157, 0.8413], ["Al", 0.7011, 0.826, 0.6845], ["N", 0.7337, 0.4609, 0.688], ["Ga", 0.0801, 0.3944, 0.6448], ["Al", 0.9988, 0.3299, 0.9456], ["O", 0.0421, 0.4988, 0.961], ["Al", 0.066, 0.5241, 0.694], ["O", 0.5311, 0.8088, 0.6752], ["N", 0.8436, 0.9658, 0.7677], ["O", 0.107, 0.6998, 0.7124], ["Al", 0.3036, 0.1939, 0.6937], ["Al", 0.009, 0.0067, 0.684], ["Al", 0.1823, 0.039, 0.7434], ["O", 0.5459, 0.0688, 0.8605], ["O", 0.7273, 0.3482, 0.62], ["O", 0.938, 0.7712, 0.8666], ["O", 0.9673, 0.3267, 0.6764], ["N", 0.1756, 0.8233, 0.62], ["N", 0.844, 0.0024, 0.6706], ["O", 0.6126, 0.2305, 0.7763], ["O", 0.4133, 0.5085, 0.6719], ["O", 0.1314, 0.3033, 0.9629], ["Al", 0.691, 0.0261, 0.9487], ["Al", 0.4179, 0.6474, 0.8487], ["O", 0.3978, 0.9216, 0.9059], ["Ga", 0.9785, 0.1407, 0.7491], ["O", 0.2901, 0.1543, 0.9611], ["O", 0.03, 0.6575, 0.824], ["O", 0.6084, 0.2489, 0.7226], ["N", 0.4218, 0.2675, 0.8701], ["Al", 0.4189, 0.6073, 0.9429], ["N", 0.0285, 0.497, 0.6192], ["Ga", 0.1558, 0.9627, 0.9475], ["Ga", 0.6891, 0.174, 0.6325], ["O", 0.3159, 0.1422, 0.6189], ["O", 0.8141, 0.1219, 0.7238], ["N", 0.2123, 0.5812, 0.6683], ["O", 0.8554, 0.375, 0.8081], ["O", 0.4662, 0.2732, 0.6765], ["O", 0.1147, 0.455, 0.7247], ["O", 0.5504, 0.7763, 0.8678], ["O", 0.9686, 0.578, 0.6654], ["Al", 0.1873, 0.6536, 0.9423], ["O", 0.5822, 0.5011, 0.7239], ["O", 0.9916, 0.9526, 0.9615], ["O", 0.1698, 0.1386, 0.6679], ["Ga", 0.2601, 0.2953, 0.7874], ["O", 0.3787, 0.0307, 0.812], ["O", 0.5805, 0.6893, 0.9275], ["O", 0.222, 0.8726, 0.8591], ["Al", 0.6198, 0.2694, 0.6863], ["Al", 0.8329, 0.1541, 0.688], ["Ga", 0.3933, 0.9391, 0.8407], ["Ga", 0.8871, 0.8693, 0.7371], ["Ga", 0.3628, 0.7567, 0.7477], ["O", 0.0407, 0.9445, 0.8215], ["O", 0.3455, 0.6892, 0.964], ["O", 0.5869, 0.6279, 0.774], ["N", 0.0121, 0.0024, 0.6202], ["Al", 0.3844, 0.6413, 0.6858], ["N", 0.8533, 0.6588, 0.6207], ["Al", 0.0338, 0.6785, 0.7493], ["O", 0.1233, 0.469, 0.8055], ["O", 0.8299, 0.864, 0.9101], ["Ga", 0.9932, 0.9502, 0.7853]]}, "structure_after_r2scan": {"lattice_angstrom": [[9.567, 5.524, 0.0], [-9.567, 5.524, 0.0], [0.0, 0.0, 48.307]], "sites_fractional": [["Ga", 0.008, 0.4964, 0.5806], ["Ga", 0.1671, 0.8281, 0.5802], ["Ga", 0.0028, 0.9988, 0.5805], ["Ga", 0.1697, 0.3352, 0.5826], ["Ga", 0.3383, 0.664, 0.5803], ["Ga", 0.3356, 0.1652, 0.58], ["Ga", 0.5058, 0.5, 0.5806], ["Ga", 0.6712, 0.8293, 0.5797], ["Ga", 0.5015, 0.9958, 0.583], ["Ga", 0.6743, 0.3362, 0.5807], ["Ga", 0.839, 0.665, 0.5805], ["Ga", 0.835, 0.1633, 0.5793], ["N", 0.1719, 0.6652, 0.5668], ["N", 0.3364, 0.9977, 0.568], ["N", 0.1701, 0.1685, 0.5678], ["N", 0.3353, 0.4967, 0.5671], ["N", 0.505, 0.8332, 0.5683], ["N", 0.5047, 0.3302, 0.5681], ["N", 0.6735, 0.6659, 0.5663], ["N", 0.836, 0.9982, 0.5668], ["N", 0.6672, 0.1647, 0.5683], ["N", 0.8401, 0.499, 0.5671], ["N", 0.0037, 0.8332, 0.567], ["N", 0.0026, 0.3282, 0.5674], ["Ga", 0.1673, 0.6666, 0.5269], ["Ga", 0.3339, 0.9996, 0.5274], ["Ga", 0.1669, 0.1676, 0.5274], ["Ga", 0.3331, 0.4992, 0.5272], ["Ga", 0.5005, 0.8337, 0.5274], ["Ga", 0.5007, 0.3332, 0.5273], ["Ga", 0.6677, 0.6666, 0.5267], ["Ga", 0.8338, 0.9996, 0.5267], ["Ga", 0.666, 0.1662, 0.5275], ["Ga", 0.8343, 0.5002, 0.527], ["Ga", 0.0001, 0.8333, 0.527], ["Ga", 0.001, 0.333, 0.5271], ["N", 0.0, 0.5, 0.5138], ["N", 0.1667, 0.8333, 0.5138], ["N", 0.0, 0.0, 0.5138], ["N", 0.1667, 0.3333, 0.5138], ["N", 0.3333, 0.6667, 0.5138], ["N", 0.3333, 0.1667, 0.5138], ["N", 0.5, 0.5, 0.5138], ["N", 0.6667, 0.8333, 0.5138], ["N", 0.5, 0.0, 0.5138], ["N", 0.6667, 0.3333, 0.5138], ["N", 0.8333, 0.6667, 0.5138], ["N", 0.8333, 0.1667, 0.5138], ["Ga", 0.0, 0.5, 0.4733], ["Ga", 0.1667, 0.8333, 0.4733], ["Ga", 0.0, 0.0, 0.4733], ["Ga", 0.1667, 0.3333, 0.4733], ["Ga", 0.3333, 0.6667, 0.4733], ["Ga", 0.3333, 0.1667, 0.4733], ["Ga", 0.5, 0.5, 0.4733], ["Ga", 0.6667, 0.8333, 0.4733], ["Ga", 0.5, 0.0, 0.4733], ["Ga", 0.6667, 0.3333, 0.4733], ["Ga", 0.8333, 0.6667, 0.4733], ["Ga", 0.8333, 0.1667, 0.4733], ["N", 0.1667, 0.6667, 0.46], ["N", 0.3333, 1.0, 0.46], ["N", 0.1667, 0.1667, 0.46], ["N", 0.3333, 0.5, 0.46], ["N", 0.5, 0.8333, 0.46], ["N", 0.5, 0.3333, 0.46], ["N", 0.6667, 0.6667, 0.46], ["N", 0.8333, 1.0, 0.46], ["N", 0.6667, 0.1667, 0.46], ["N", 0.8333, 0.5, 0.46], ["N", 0.0, 0.8333, 0.46], ["N", 1.0, 0.3333, 0.46], ["Ga", 0.1667, 0.6667, 0.4195], ["Ga", 0.3333, 1.0, 0.4195], ["Ga", 0.1667, 0.1667, 0.4195], ["Ga", 0.3333, 0.5, 0.4195], ["Ga", 0.5, 0.8333, 0.4195], ["Ga", 0.5, 0.3333, 0.4195], ["Ga", 0.6667, 0.6667, 0.4195], ["Ga", 0.8333, 1.0, 0.4195], ["Ga", 0.6667, 0.1667, 0.4195], ["Ga", 0.8333, 0.5, 0.4195], ["Ga", 0.0, 0.8333, 0.4195], ["Ga", 1.0, 0.3333, 0.4195], ["N", 0.0, 0.5, 0.4063], ["N", 0.1667, 0.8333, 0.4063], ["N", 0.0, 0.0, 0.4063], ["N", 0.1667, 0.3333, 0.4063], ["N", 0.3333, 0.6667, 0.4063], ["N", 0.3333, 0.1667, 0.4063], ["N", 0.5, 0.5, 0.4063], ["N", 0.6667, 0.8333, 0.4063], ["N", 0.5, 0.0, 0.4063], ["N", 0.6667, 0.3333, 0.4063], ["N", 0.8333, 0.6667, 0.4063], ["N", 0.8333, 0.1667, 0.4063], ["Ga", 0.0, 0.5, 0.3658], ["Ga", 0.1667, 0.8333, 0.3658], ["Ga", 0.0, 0.0, 0.3658], ["Ga", 0.1667, 0.3333, 0.3658], ["Ga", 0.3333, 0.6667, 0.3658], ["Ga", 0.3333, 0.1667, 0.3658], ["Ga", 0.5, 0.5, 0.3658], ["Ga", 0.6667, 0.8333, 0.3658], ["Ga", 0.5, 0.0, 0.3658], ["Ga", 0.6667, 0.3333, 0.3658], ["Ga", 0.8333, 0.6667, 0.3658], ["Ga", 0.8333, 0.1667, 0.3658], ["N", 0.1667, 0.6667, 0.3525], ["N", 0.3333, 1.0, 0.3525], ["N", 0.1667, 0.1667, 0.3525], ["N", 0.3333, 0.5, 0.3525], ["N", 0.5, 0.8333, 0.3525], ["N", 0.5, 0.3333, 0.3525], ["N", 0.6667, 0.6667, 0.3525], ["N", 0.8333, 1.0, 0.3525], ["N", 0.6667, 0.1667, 0.3525], ["N", 0.8333, 0.5, 0.3525], ["N", 0.0, 0.8333, 0.3525], ["N", 1.0, 0.3333, 0.3525], ["H", 0.3333, 1.0, 0.3314], ["H", 0.1667, 0.1667, 0.3314], ["H", 0.3333, 0.5, 0.3314], ["H", 0.5, 0.8333, 0.3314], ["H", 0.6667, 0.6667, 0.3314], ["H", 0.6667, 0.1667, 0.3314], ["H", 0.8333, 0.5, 0.3314], ["H", 0.0, 0.8333, 0.3314], ["H", 1.0, 0.3333, 0.3314], ["Ga", 0.0015, 0.5039, 0.9993], ["Ga", 0.1617, 0.8303, 0.0005], ["Ga", 0.9932, 0.996, 0.9991], ["Ga", 0.156, 0.332, 0.0013], ["Ga", 0.3305, 0.6719, 0.0017], ["Ga", 0.3235, 0.1628, 0.9989], ["Ga", 0.4877, 0.4994, 0.9978], ["Ga", 0.6639, 0.8411, 0.0014], ["Ga", 0.4965, 0.0015, 0.9987], ["Ga", 0.6637, 0.3331, 0.0053], ["Ga", 0.8256, 0.6691, 0.9978], ["Ga", 0.8312, 0.1699, 0.0003], ["N", 0.1625, 0.667, 0.0144], ["N", 0.3302, 0.0019, 0.0126], ["N", 0.1602, 0.1655, 0.0133], ["N", 0.3252, 0.4996, 0.0136], ["N", 0.4975, 0.8378, 0.0143], ["N", 0.4942, 0.3339, 0.011], ["N", 0.655, 0.6659, 0.0124], ["N", 0.8343, 0.0056, 0.014], ["N", 0.6651, 0.1687, 0.0143], ["N", 0.8315, 0.503, 0.0117], ["N", 0.9939, 0.83, 0.0135], ["N", 0.9935, 0.336, 0.014], ["Ga", 0.1662, 0.6669, 0.0541], ["Ga", 0.3332, 0.0001, 0.0531], ["Ga", 0.165, 0.1658, 0.0535], ["Ga", 0.3323, 0.5001, 0.0537], ["Ga", 0.4999, 0.8342, 0.054], ["Ga", 0.4974, 0.3335, 0.0536], ["Ga", 0.6648, 0.6665, 0.053], ["Ga", 0.8345, 0.0011, 0.0539], ["Ga", 0.6666, 0.1654, 0.0544], ["Ga", 0.8351, 0.5024, 0.0535], ["Ga", 0.9991, 0.833, 0.0534], ["Ga", 0.9991, 0.3337, 0.054], ["N", 0.0, 0.5, 0.067], ["N", 0.1667, 0.8333, 0.067], ["N", 0.0, 0.0, 0.067], ["N", 0.1667, 0.3333, 0.067], ["N", 0.3333, 0.6667, 0.067], ["N", 0.3333, 0.1667, 0.067], ["N", 0.5, 0.5, 0.067], ["N", 0.6667, 0.8333, 0.067], ["N", 0.5, 0.0, 0.067], ["N", 0.6667, 0.3333, 0.067], ["N", 0.8333, 0.6667, 0.067], ["N", 0.8333, 0.1667, 0.067], ["Ga", 0.0, 0.5, 0.1075], ["Ga", 0.1667, 0.8333, 0.1075], ["Ga", 0.0, 0.0, 0.1075], ["Ga", 0.1667, 0.3333, 0.1075], ["Ga", 0.3333, 0.6667, 0.1075], ["Ga", 0.3333, 0.1667, 0.1075], ["Ga", 0.5, 0.5, 0.1075], ["Ga", 0.6667, 0.8333, 0.1075], ["Ga", 0.5, 0.0, 0.1075], ["Ga", 0.6667, 0.3333, 0.1075], ["Ga", 0.8333, 0.6667, 0.1075], ["Ga", 0.8333, 0.1667, 0.1075], ["N", 0.1667, 0.6667, 0.1208], ["N", 0.3333, 1.0, 0.1208], ["N", 0.1667, 0.1667, 0.1208], ["N", 0.3333, 0.5, 0.1208], ["N", 0.5, 0.8333, 0.1208], ["N", 0.5, 0.3333, 0.1208], ["N", 0.6667, 0.6667, 0.1208], ["N", 0.8333, 1.0, 0.1208], ["N", 0.6667, 0.1667, 0.1208], ["N", 0.8333, 0.5, 0.1208], ["N", 0.0, 0.8333, 0.1208], ["N", 1.0, 0.3333, 0.1208], ["Ga", 0.1667, 0.6667, 0.1613], ["Ga", 0.3333, 1.0, 0.1613], ["Ga", 0.1667, 0.1667, 0.1613], ["Ga", 0.3333, 0.5, 0.1613], ["Ga", 0.5, 0.8333, 0.1613], ["Ga", 0.5, 0.3333, 0.1613], ["Ga", 0.6667, 0.6667, 0.1613], ["Ga", 0.8333, 1.0, 0.1613], ["Ga", 0.6667, 0.1667, 0.1613], ["Ga", 0.8333, 0.5, 0.1613], ["Ga", 0.0, 0.8333, 0.1613], ["Ga", 1.0, 0.3333, 0.1613], ["N", 0.0, 0.5, 0.1745], ["N", 0.1667, 0.8333, 0.1745], ["N", 0.0, 0.0, 0.1745], ["N", 0.1667, 0.3333, 0.1745], ["N", 0.3333, 0.6667, 0.1745], ["N", 0.3333, 0.1667, 0.1745], ["N", 0.5, 0.5, 0.1745], ["N", 0.6667, 0.8333, 0.1745], ["N", 0.5, 0.0, 0.1745], ["N", 0.6667, 0.3333, 0.1745], ["N", 0.8333, 0.6667, 0.1745], ["N", 0.8333, 0.1667, 0.1745], ["Ga", 0.0, 0.5, 0.2151], ["Ga", 0.1667, 0.8333, 0.2151], ["Ga", 0.0, 0.0, 0.2151], ["Ga", 0.1667, 0.3333, 0.2151], ["Ga", 0.3333, 0.6667, 0.2151], ["Ga", 0.3333, 0.1667, 0.2151], ["Ga", 0.5, 0.5, 0.2151], ["Ga", 0.6667, 0.8333, 0.2151], ["Ga", 0.5, 0.0, 0.2151], ["Ga", 0.6667, 0.3333, 0.2151], ["Ga", 0.8333, 0.6667, 0.2151], ["Ga", 0.8333, 0.1667, 0.2151], ["N", 0.1667, 0.6667, 0.2283], ["N", 0.3333, 1.0, 0.2283], ["N", 0.1667, 0.1667, 0.2283], ["N", 0.3333, 0.5, 0.2283], ["N", 0.5, 0.8333, 0.2283], ["N", 0.5, 0.3333, 0.2283], ["N", 0.6667, 0.6667, 0.2283], ["N", 0.8333, 1.0, 0.2283], ["N", 0.6667, 0.1667, 0.2283], ["N", 0.8333, 0.5, 0.2283], ["N", 0.0, 0.8333, 0.2283], ["N", 1.0, 0.3333, 0.2283], ["H", 0.3333, 1.0, 0.2494], ["H", 0.1667, 0.1667, 0.2494], ["H", 0.3333, 0.5, 0.2494], ["H", 0.5, 0.8333, 0.2494], ["H", 0.6667, 0.6667, 0.2494], ["H", 0.6667, 0.1667, 0.2494], ["H", 0.8333, 0.5, 0.2494], ["H", 0.0, 0.8333, 0.2494], ["H", 1.0, 0.3333, 0.2494], ["O", 0.9077, 0.1666, 0.8273], ["O", 0.2732, 0.4899, 0.8676], ["Ga", 0.971, 0.9156, 0.8903], ["Ga", 0.5536, 0.4914, 0.6842], ["O", 0.336, 0.0968, 0.7583], ["Al", 0.8704, 0.5095, 0.6329], ["O", 0.2293, 0.2994, 0.9124], ["Al", 0.6803, 0.665, 0.6314], ["O", 0.1999, 0.2761, 0.8263], ["O", 0.2681, 0.3098, 0.716], ["Al", 0.5464, 0.5239, 0.801], ["O", 0.2375, 0.0291, 0.7099], ["Al", 0.1544, 0.649, 0.8089], ["Ga", 0.3623, 0.5023, 0.6333], ["O", 0.9503, 0.2904, 0.7701], ["N", 0.5218, 0.5205, 0.6183], ["O", 0.4071, 0.4623, 0.961], ["Al", 0.2452, 0.4397, 0.7289], ["O", 0.4197, 0.3393, 0.7944], ["O", 0.1662, 0.8202, 0.9627], ["O", 0.6968, 0.5062, 0.8085], ["N", 0.0076, 0.8462, 0.756], ["O", 0.7821, 0.6556, 0.9617], ["N", 0.0079, 0.0471, 0.7207], ["Al", 0.1693, 0.4193, 0.8982], ["Ga", 0.6271, 0.8177, 0.899], ["Al", 0.2636, 0.2996, 0.9476], ["Al", 0.4993, 0.1114, 0.7478], ["Al", 0.6885, 0.4436, 0.7276], ["Al", 0.5429, 0.0426, 0.8963], ["O", 0.331, 0.6521, 0.6185], ["Ga", 0.8332, 0.3482, 0.8913], ["Ga", 0.4988, 0.9586, 0.6654], ["Ga", 0.1801, 0.6678, 0.6353], ["N", 0.1607, 0.6675, 0.7686], ["Ga", 0.5738, 0.2762, 0.8702], ["N", 0.1086, 0.1323, 0.7717], ["Al", 0.9372, 0.3045, 0.8069], ["Al", 0.5455, 0.64, 0.7391], ["Ga", 0.033, 0.1176, 0.8364], ["N", 0.5003, 0.016, 0.6232], ["N", 0.9815, 0.3441, 0.9077], ["N", 0.763, 0.4148, 0.8643], ["N", 0.3777, 0.6311, 0.7244], ["N", 0.6501, 0.1436, 0.6723], ["Ga", 0.667, 0.9509, 0.7442], ["Ga", 0.2397, 0.1579, 0.8901], ["O", 0.3147, 0.7394, 0.8298], ["O", 0.4607, 0.5509, 0.8302], ["N", 0.9978, 0.8408, 0.6748], ["Al", 0.8285, 0.5061, 0.8319], ["Ga", 0.7823, 0.8024, 0.9458], ["N", 0.1806, 0.3357, 0.6237], ["Al", 0.1648, 0.1642, 0.6327], ["Ga", 0.003, 0.8342, 0.6345], ["Al", 0.4131, 0.1748, 0.7909], ["N", 0.6955, 0.6779, 0.6692], ["O", 0.8326, 0.1891, 0.9612], ["O", 0.2494, 0.55, 0.9236], ["O", 0.6421, 0.2253, 0.9037], ["Al", 0.8348, 0.9948, 0.6326], ["O", 0.6986, 0.8934, 0.9644], ["Al", 0.7365, 0.4026, 0.7826], ["Al", 0.1599, 0.865, 0.6929], ["O", 0.061, 0.0946, 0.8728], ["Al", 0.8455, 0.6481, 0.6786], ["O", 0.2375, 0.4353, 0.7654], ["O", 0.114, 0.6948, 0.9123], ["N", 0.8311, 0.5133, 0.7526], ["O", 0.6544, 0.9902, 0.9127], ["Ga", 0.3492, 0.3824, 0.8497], ["Al", 0.0918, 0.4669, 0.7656], ["Ga", 0.3227, 0.9927, 0.6322], ["O", 0.8135, 0.1343, 0.6183], ["O", 0.3117, 0.917, 0.6694], ["N", 0.6796, 0.8034, 0.722], ["O", 0.7045, 0.8318, 0.6181], ["N", 0.4887, 0.9387, 0.7455], ["N", 0.1492, 0.9793, 0.9089], ["Al", 0.2092, 0.8535, 0.8963], ["O", 0.5404, 0.0358, 0.9632], ["Al", 0.0383, 0.8192, 0.8414], ["Al", 0.683, 0.8246, 0.6844], ["N", 0.7179, 0.4615, 0.6894], ["Ga", 0.0721, 0.3976, 0.646], ["Al", 0.987, 0.333, 0.9455], ["O", 0.0326, 0.5013, 0.9615], ["Al", 0.049, 0.5302, 0.6945], ["O", 0.513, 0.8069, 0.6749], ["N", 0.8175, 0.9652, 0.7676], ["O", 0.0873, 0.7017, 0.7127], ["Al", 0.2851, 0.1975, 0.6945], ["Al", 0.9913, 0.0068, 0.6846], ["Al", 0.1582, 0.0418, 0.744], ["O", 0.5238, 0.0724, 0.8605], ["O", 0.7199, 0.3488, 0.6199], ["O", 0.9165, 0.7721, 0.867], ["O", 0.9501, 0.3219, 0.6758], ["N", 0.1653, 0.8246, 0.6203], ["N", 0.8259, 0.0009, 0.6706], ["O", 0.5861, 0.2331, 0.7772], ["O", 0.4, 0.5122, 0.6716], ["O", 0.1194, 0.3037, 0.963], ["Al", 0.6784, 0.03, 0.9482], ["Al", 0.3954, 0.652, 0.8488], ["O", 0.3791, 0.925, 0.9066], ["Ga", 0.9528, 0.1421, 0.7499], ["O", 0.2786, 0.1556, 0.9609], ["O", 0.0064, 0.6611, 0.8241], ["O", 0.5855, 0.2486, 0.7235], ["N", 0.4021, 0.2724, 0.8698], ["Al", 0.4033, 0.6065, 0.9425], ["N", 0.0201, 0.4989, 0.6195], ["Ga", 0.1444, 0.9636, 0.9469], ["Ga", 0.677, 0.1742, 0.6333], ["O", 0.304, 0.1425, 0.6191], ["O", 0.7905, 0.1214, 0.724], ["N", 0.1947, 0.58, 0.6686], ["O", 0.8287, 0.3776, 0.8093], ["O", 0.4483, 0.2743, 0.6772], ["O", 0.089, 0.4556, 0.725], ["O", 0.5275, 0.7797, 0.8684], ["O", 0.951, 0.576, 0.6658], ["Al", 0.1746, 0.6564, 0.9419], ["O", 0.5624, 0.503, 0.7242], ["O", 0.98, 0.952, 0.9616], ["O", 0.1524, 0.1385, 0.6682], ["Ga", 0.2328, 0.2975, 0.788], ["O", 0.3494, 0.036, 0.8128], ["O", 0.5643, 0.6915, 0.9274], ["O", 0.2004, 0.8756, 0.8593], ["Al", 0.6018, 0.27, 0.6873], ["Al", 0.8175, 0.1537, 0.6885], ["Ga", 0.3717, 0.9436, 0.8405], ["Ga", 0.8633, 0.8724, 0.7372], ["Ga", 0.3366, 0.7557, 0.7477], ["O", 0.0151, 0.9461, 0.8221], ["O", 0.3353, 0.6913, 0.9642], ["O", 0.5596, 0.6299, 0.7742], ["N", 0.0013, 0.0037, 0.6204], ["Al", 0.3666, 0.6406, 0.686], ["N", 0.8437, 0.659, 0.6206], ["Al", 0.0084, 0.6801, 0.7504], ["O", 0.0963, 0.4706, 0.8063], ["O", 0.8125, 0.8683, 0.9101], ["Ga", 0.9673, 0.9512, 0.7856]]}, "definitions": "The barrier for holes is the channel's valence edge less the insulator's, and that for electrons is the insulator's conduction edge less the channel's. By our own rule, the glass's valence edge passes over one filled level for every 20 anions, which in oxides usually puts it 0.2 to 0.7 eV under the highest, and with nitrogen can put it further. Its conduction edge passes over up to as many empty levels that are spread over fewer than ten atoms.", "run_times": ["r²SCAN and HSE06 on the channel's crystal (4 atoms): 11 s on 16 vCPUs (Intel Xeon).", "melt, quench and vibrations of the glass with PET-MAD, 6 runs (127 atoms): 2,342 to 5,694 s each on 4 vCPUs (AMD EPYC).", "r²SCAN relaxation of the glass in the DFT code, 6 runs (127 atoms): 128 to 380 s each on 16 vCPUs (AMD EPYC, Intel Xeon).", "levels of the glass in the DFT code, once with HSE06 and twice with dielectric-dependent PBE0, 6 runs (127 atoms): 164 to 456 s each on 16 vCPUs (AMD EPYC, Intel Xeon).", "melt and quench of the insulator on the channel with PET-MAD, 10 runs (314 atoms): 1,234 to 1,702 s each on 16 vCPUs (AMD EPYC).", "r²SCAN relaxation of the stack in the DFT code, 10 runs (404 atoms): 405 to 1,304 s each on 16 vCPUs (Intel Xeon)."]}